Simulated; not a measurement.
{"formula": "LaRu2", "space_group": "Fd-3m", "property": "magnetocrystalline anisotropy and orbital moments", "method": {"name": "r²SCAN with spin–orbit coupling, in the projected form, by second variation, summed by tetrahedra, without the spins' canting", "program": "dft", "known_error": "On 20 ferromagnetic metals in our tests, given their measured structures and orders, it had the measured easy direction for 16 and the anisotropy constant within a factor of two for 10, but another order can reverse its sign. r²SCAN has no unique form for spins that can tilt. On 60 random magnets with small cells, in the DFT code but with smearing, older PAW data and coarser k-meshes, the spin–orbit part in its multicollinear form, which we trust less, differed from the projected form's by a median of 21%, and had the other sign for 6."}, "notes": ["The anisotropy is for 0 K, and includes the dipolar energy. We haven't tested the orbital moments against measurements.", "The remaining notes are on the crystal's structure and ground state.", "A real form can lie above another if it is made at high pressure or temperature. DFT can also misrank two forms, as r²SCAN puts rutile above anatase, and hcp Co above bcc."], "caution": "The crystal's structure or ground state is in some doubt; see the notes after the results.", "structure": {"origin_choice": 2, "cell": {"a": 7.69}, "sites": [["La", "8a", 0.125, 0.125, 0.125], ["Ru", "16d", 0.5, 0.5, 0.5]], "relaxed_in": "r²SCAN", "starting_structure": "a measured one from the Crystallography Open Database"}, "values": {"anisotropy_constant_MJ_per_m3": 1.35, "anisotropy_energy_meV_per_magnetic_atom": 0.32, "easy_axis": "[1 −1 −1]", "direction_is_clear_of_the_k_point_error": true, "orbital_moments_μB": {"spins along [1 −1 −1]": {"La": -0.004, "Ru": 0.047}, "spins along [110]": {"La": 0.002, "Ru": 0.049}}}, "ground_state": {"method": "r²SCAN", "program": "dft", "energy_above_hull_meV_per_atom": 62, "magnetic_order": "antiferromagnetic", "kind_of_order_is_decided_in_this_method": false}, "notes_on_the_results": {"notes": ["In the calculated order, spins are parallel out to 2.72 Å, and opposed in half of the Ru–Ru pairs at 4.71 Å and in half at 5.44 Å. The real crystal's pattern can be another.", "Spin–orbit coupling is added to the collinear state by second variation. In r²SCAN the spin moments within atomic spheres are Ru ±0.61 and 0.00 μB.", "The easy axis is [1 −1 −1]. Spins at right angles to it, along [110], cost 0.320 meV per magnetic atom more, so K = 1.35 MJ/m³, to within about 0.15 from the k-points and how they are summed. The order has less symmetry than the crystal, and this is for the domain whose spins are reversed by the shortest step along [011] and kept by that along [101].", "In meV per magnetic atom, the energy along [110] less that along [1 −1 −1] is made of +0.394 from spin–orbit coupling in second variation with smearing, −0.069 from removing the smearing and −0.006 from the dipolar fields between the atoms (without a sample's shape). Half the change in each element's spin–orbit energy is La +0.030, Ru +0.351. That splits what two elements cause together equally between them, and would add up to the first part if second order were exact.", "Orbital moments are means over a site's atoms, projected on orthogonalised (Löwdin) atomic orbitals, in second variation, and positive where parallel to the atom's spin.", "The dipolar part is summed over the spin density of the run without spin–orbit coupling. It leaves out each atom's field on itself, taking an atom to be all the points that lie nearest to it. With touching spheres as the atoms, it would be −0.005 meV per magnetic atom, in place of −0.006.", "In its projected form, r²SCAN sees the spin density only along the direction that is being tested, so a tilt of the spins away from that direction has no exchange field. Symmetry lets the spins cant when they lie along some of these directions. The projected form leaves out the energy of that canting, which can exceed the whole anisotropy, and reverse its sign.", "The finest k-mesh has 5,292 points. The directions' energies are summed on it by tetrahedra, which have no smearing but converge more slowly with the k-mesh. The density, the spin and orbital moments and the elements' shares have a Gaussian smearing of 0.1 eV. The PAW data and the cutoff, of 495 eV, are the defaults of the DFT code.", "The remaining notes are on the crystal's structure and ground state.", "Another structure of this formula, one built by analogy with a form of LaOs₂, in space group P6_3/mmc, lies 25 meV per atom below the crystal.", "The magnetic order is undecided, since the lowest states are too close to rank with confidence. DFT often gives a metal weak moments that the real one lacks, so this one's may not be real.", "In its magnetic order, a distortion strains the crystal by up to 2.2%, which is averaged out in the structure that is given.", "The ground state leaves out spin–orbit coupling, which is strong on Ru, and can change or remove the moments, and with them the order and any gap."]}, "run_times": {"this_property": ["r²SCAN single point (12 atoms, 196 k-points, spin-polarised): 1.7 min on 4 vCPUs (Intel Xeon).", "NumPy and SciPy, dipolar sum over the spin density: 17 s on 4 vCPUs (Intel Xeon).", "r²SCAN single point with force-theorem magnetic anisotropy, continued from the converged state, 2 runs (12 atoms, 196 k-points, spin-polarised): 15 min (1,568-point k-mesh for the non-self-consistent bands) and 34 min (5,292-point k-mesh for the non-self-consistent bands) on 4 vCPUs (Intel Xeon).", "Together these used 3.4 vCPU-hours."]}}